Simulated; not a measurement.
{"formula": "MgZnV2O6", "space_group": "Cm", "property": "refractive index and optical absorption", "method": {"name": "r²SCAN+U by independent particles, moved to HSE06's gap, without excitons, local fields, phonons or spin–orbit coupling", "program": "dft", "known_error": "We have no test on magnets, and in our tests on 54 other crystals with direct gaps over 1.2 eV, it missed the refractive index measured below the gap by 3% on average."}, "notes": ["The onsets share the error of HSE06's gap. In our tests on seven magnetic oxides of Ti or V, HSE06's gap was 0.9 to 2.2 eV wider than the measured one.", "Coordinates of k are in the reciprocal axes of the conventional cell.", "The remaining notes are on the crystal's structure and ground state.", "r²SCAN+U can choose the wrong magnetic order, or give one to a crystal that really has none.", "A U can give moments to a compound with one d electron that really has none, as it does the metal SrVO₃, and VO₂, whose ions really pair."], "caution": "Some of these results are doubtful; see the notes after them.", "structure": {"cell": {"a": 10.297, "b": 3.754, "c": 6.924, "beta": 101.51}, "sites": [["Mg", "2a", 0, 0, 0], ["Zn", "2a", 0.2764, 0, 0.7644], ["V", "2a", 0.347, 0, 0.2257], ["V", "2a", 0.9417, 0, 0.5611], ["O", "2a", 0.0836, 0, 0.7353], ["O", "2a", 0.1847, 0, 0.1549], ["O", "2a", 0.4026, 0, 0.5068], ["O", "2a", 0.4297, 0, 0.0056], ["O", "2a", 0.8165, 0, 0.7155], ["O", "2a", 0.9097, 0, 0.2721]], "relaxed_in": "r²SCAN+U (U = 1 eV on V)", "starting_structure": "a calculated one from the Materials Project"}, "values": {"refractive_index_at_long_wavelengths": 1.89, "electronic_permittivity": 3.58, "refractive_index_at_589_nm": 1.94, "refractive_index_at_589_nm_by_polarisation": {"along b": 1.87, "at 32° from c": 1.91, "at 44° from a": 2.03}, "birefringence_at_long_wavelengths": 0.148, "birefringence_at_589_nm": 0.154, "abbe_number": 25, "onset_of_direct_absorption_at_1_per_μm_eV": 3.34, "onset_above_band_gap_eV": 0.16, "onset_of_direct_absorption_at_10_per_μm_eV": 4.05, "direct_absorption_at_589_nm_per_μm": 0, "efficiency_of_an_ideal_solar_cell_0.5_μm_thick_by_direct_absorption_percent": 1.8}, "ground_state": {"method": "r²SCAN+U", "program": "dft", "energy_above_hull_meV_per_atom": 59, "magnetic_order": "ferromagnetic", "kind_of_order_is_decided_in_this_method": false}, "notes_on_the_results": {"notes": ["Every transition is moved up by 1.66 eV, which makes the least direct gap 3.25 eV, as in HSE06. The band gap in HSE06 is 3.18 eV, and without phonons nothing is absorbed between the two.", "The transition across r²SCAN+U's least direct gap, at a point near k = (0.04, 0.49, −0.5), is forbidden or nearly so: its Kane energy 2|p|²/m is under 0.01 eV. No transition at that point up to 3.0 eV higher has a mean Kane energy of 1 eV.", "Some polarisation reaches 1 per μm at 3.29 eV, and each has done so by 3.70 eV. But they don't all reach it at once until 3.97 eV.", "Up to 10 eV, the mean ε₂, smoothed by 0.1 eV, has peaks of 1.1 at 4.1 eV, 0.66 at 4.6 eV, 4.9 at 7.9 eV and 5.0 at 8.4 eV.", "Sunlight (AM1.5G) offers 1.1 mA/cm² above the band gap of 3.18 eV, of which a film 500 nm thick on a mirror, with no reflection at its front, absorbs 0.7 by direct transitions. With only the radiative loss of a perfect absorber with that gap, a film's efficiency would be 1.8%. That is as uncertain as the absorption near the edge.", "The shift exceeds the gap that it corrects, so the strength of the absorption near the edge is uncertain. Where that absorption is strong, the index is uncertain too, even at long wavelengths. In a magnet one shift for all transitions is crude, and those within an ion's own shell, which colour many such crystals, are missing.", "The remaining notes are on the crystal's structure and ground state.", "Learned potentials relaxed some other structures of this formula and put them higher, and DFT didn't calculate them, so one may still be lower.", "The magnetic order is undecided, since the lowest states are too close to rank with confidence."]}, "run_times": {"this_property": ["HSE06 single point with band energies (10 atoms, 60 k-points, bands at 6 k-points, spin-polarised): 48 s on 16 vCPUs (AMD EPYC).", "r²SCAN+U single point with independent-particle optics, 2 runs (10 atoms, 300 k-points, spin-polarised): 43 s (1 k-point for the optics, 25 empty bands) and 4.3 min (40 empty bands, k·p interpolation between the k-points) on 16 vCPUs (AMD EPYC).", "Together these used 94 vCPU-minutes."]}}